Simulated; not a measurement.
{"formula": "RbKF6", "space_group": "C2/m", "property": "orbital make-up of the electronic states", "method": {"name": "r²SCAN, with Löwdin's projections of the states", "program": "our DFT code", "known_error": "In our tests on 61 crystals, our DFT code and VASP agreed within 0.05 eV on a centre and 1 point on a share nine times in ten, but another choice of orbitals often changes a share by 10 to 60% of itself, and typically moves a centre by 0.1 eV, or by 0.3 for an early metal's d and 0.7 for a metal's p."}, "notes": ["Our DFT code projects the states on free atoms' orbitals, made orthogonal by Löwdin's method, and our own script averages over energy, so counts and shares are approximate.", "A shell's centre is the mean energy of the middle 80% of its filled states, over all its element's atoms, and its marks are the means around their 10% and 90% points. Its count includes its share of the bonds, so a formally empty shell has one too.", "What a shell has below the lowest energy that is counted, as in the 2s bands of N, O and F, is left out, so its count can be short.", "Energies are from the valence-band top, and states are counted down to −12 eV, or −17 for Rb 4p and K 3p. A shell may have gaps between its marks, so its centre is a mean and needn't be a level. Weight in a distant band can pull a mark far out, and the centre too.", "The shares of the highest filled and the lowest empty state are means over any states that are degenerate with them. Those within 0.3 eV can differ, since a flatter band nearby can outweigh that state.", "The rest of the states lies in shells that aren't named, such as most elements' outer s, or in no orbital, as between the atoms. Most metals' empty p shells aren't projected on, so their neighbours' counts and shares take in part of that weight.", "These states are calculated without spin–orbit coupling, which would split Rb 4p.", "The remaining notes are on the crystal's structure and ground state.", "Where the moments lie on non-metals, the gap in r²SCAN can be far narrower than a hybrid functional's.", "r²SCAN can choose the wrong magnetic order, or give one to a crystal that really has none."], "caution": "The crystal's structure or ground state is in some doubt; see the notes after the results.", "structure": {"cell": {"a": 7.451, "b": 5.644, "c": 7.472, "beta": 88.65}, "sites": [["Rb", "2a", 0, 0, 0], ["K", "2d", 0, 0.5, 0.5], ["F", "4i", 0.2498, 0, 0.2621], ["F", "8j", 0.2557, 0.1617, 0.7403]], "relaxed_in": "r²SCAN", "starting_structure": "a calculated one from the Alexandria database"}, "values": {"filled_shells": {"Rb 4p": {"electrons_per_atom": 6.0, "centre_eV": -7.26, "lower_mark_eV": -7.3, "upper_mark_eV": -7.0}, "K 3p": {"electrons_per_atom": 6.0, "centre_eV": -9.9, "lower_mark_eV": -10.0, "upper_mark_eV": -9.8}, "F 2p": {"electrons_per_atom": 5.3, "centre_eV": -2.09, "lower_mark_eV": -4.4, "upper_mark_eV": -0.8}}, "shares_within_0.3_eV_of_the_valence_band_top_percent": {"F 2p": 97, "the rest": 3}, "shares_within_0.3_eV_of_the_conduction_band_bottom_percent": {"F 2p": 98, "the rest": 2}, "shares_of_the_highest_filled_state_percent": {"F 2p": 98, "the rest": 2}, "shares_of_the_lowest_empty_state_percent": {"F 2p": 97, "the rest": 3}}, "ground_state": {"method": "r²SCAN", "program": "our DFT code", "energy_above_hull_meV_per_atom": 75, "magnetic_order": "ferrimagnetic", "kind_of_order_is_decided_in_this_method": false}, "notes_on_the_results": {"notes": ["The highest energy at which Rb 4p holds most of the states is −7.18 eV, and the next band begins 1.55 eV above that. The highest energy at which K 3p holds most of the states is −9.83 eV, and the next band begins 2.50 eV above that.", "The remaining notes are on the crystal's structure and ground state.", "The magnetic order is undecided, since the lowest states are too close to rank with confidence."]}, "run_times": {"this_property": ["Our DFT code, r²SCAN single point with density of states (8 atoms, 144 k-points, 1,352-point k-mesh for the density of states, spin-polarised): 45 s on 16 vCPUs (Intel Xeon)."]}}